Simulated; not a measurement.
{"formula": "EuAl2Br8", "space_group": "P2/c", "property": "relaxed structure and formation energy", "method": {"name": "r²SCAN+rVV10", "program": "dft", "known_error": "On layered crystals in our tests, it missed measured formation enthalpies by 0.08 eV per atom and volumes by 1.9% on average. Its competing phases and elements may have used any of our builds. Put on one zero, their energies agreed within 0.13 meV per atom in nine of ten, but about one magnetic run in fifty ended in another state."}, "notes": ["The hull is built from a list of measured and predicted phases of these elements, in the same method. Most of those were relaxed by a learned potential and then loosely by DFT, which in a few left the potential's cell as it was.", "A label such as Br1 counts that element's sites, in the structure's order.", "Our list of phases has no other structure of this formula, so none was compared.", "r²SCAN can make the volume of a compound of divalent Eu 5% too small.", "r²SCAN+rVV10 can choose the wrong magnetic order, or give one to a crystal that really has none."], "caution": "Some of these results are doubtful; see the notes after them.", "structure": {"cell": {"a": 7.584, "b": 7.328, "c": 13.067, "beta": 99.01}, "sites": [["Eu", "2e", 0, 0.1363, 0.25], ["Al", "4g", 0.186, 0.2706, 0.9356], ["Br", "4g", 0.1091, 0.1887, 0.6111], ["Br", "4g", 0.2458, 0.4479, 0.3697], ["Br", "4g", 0.266, 0.2969, 0.1133], ["Br", "4g", 0.3509, 0.0452, 0.8698]], "relaxed_in": "r²SCAN+rVV10", "before_relaxation": {"source": "a guess, made by putting other elements into another crystal's structure, and relaxing or resizing it with learned potentials", "space_group": "P2/c", "cell": {"a": 7.849, "b": 7.445, "c": 13.463, "beta": 94.6}, "sites": [["Eu", "2e", 0, 0.1494, 0.25], ["Al", "4g", 0.1678, 0.2594, 0.9222], ["Br", "4g", 0.1127, 0.1783, 0.616], ["Br", "4g", 0.2328, 0.4735, 0.3466], ["Br", "4g", 0.2367, 0.3039, 0.0906], ["Br", "4g", 0.3288, 0.0249, 0.866]]}}, "values": {"formation_energy_eV_per_atom": -1.564, "energy_above_hull_meV_per_atom": 0, "cohesive_energy_eV_per_atom": 3.54, "band_gap_eV": 1.61, "gap_is_direct": false, "least_direct_gap_eV": 1.63, "density_g_per_cm3": 3.91, "volume_Å3_per_atom": 32.61, "magnetic_order": "ferromagnetic", "kind_of_order_is_decided_in_this_method": false, "net_moment_μB_per_formula_unit": 7.0, "dimensions_of_bonding": 2, "is_polar": false, "nearest_neighbours_Å": {"Al–Br": 2.31, "Eu–Br": 3.13}, "neighbours": {"Eu": "8 Br at 3.13 to 3.20 Å", "Al": "4 Br (3 at 2.31 and 1 at 2.32 Å) [AlBr₄ tetrahedron, angles 105 to 112°]", "Br1": "1 Al at 2.31 Å and 1 Eu at 3.18 Å", "Br2": "1 Al at 2.31 Å and 1 Eu at 3.20 Å", "Br3": "1 Al at 2.31 Å and 1 Eu at 3.13 Å", "Br4": "1 Al at 2.32 Å and 1 Eu at 3.16 Å"}, "shortest_distances_of_other_pairs_Å": {"Eu–Al": 3.96}, "lowest_mixture_of_other_formulas": [{"formula": "AlBr3", "space_group": "C2/m", "share_of_atoms": 0.727, "formation_energy_eV_per_atom": -1.246, "structure_is_by_analogy": true}, {"formula": "EuBr2", "space_group": "P4/n", "share_of_atoms": 0.273, "formation_energy_eV_per_atom": -2.329, "structure_is_from": "the Materials Project"}], "energy_above_that_mixture_meV_per_atom": -23}, "notes_on_the_results": {"notes": ["DFT reaches this structure both by itself and after a learned potential has taken the relaxation's first steps. No distortion of lower symmetry was looked for, except any that an order of spins or orbitals brings, so the crystal may be unstable against one.", "The lowest orders that were compared lie within 1 meV per magnetic atom of each other, so in this method the crystal would order only below about 10 K, if at all, unless other pairs of spins couple more strongly.", "Through its 8 Br, Eu shares edges with 2 Al, and corners with 4 Al. Through its 4 Br, Al shares an edge with 1 Eu, and corners with 2 Eu.", "The strongest bonds, judged by their lengths, form layers, and the shortest contact between those is Br–Br at 3.82 Å.", "The formation energy is relative to distorted bcc Eu (antiferromagnetic in r²SCAN+rVV10), fcc Al and solid Br₂.", "The AlBr₃ in the mixture lies 26 meV per atom below a measured form, which is in space group P2_1/c (COD 1557154).", "The magnetic order is undecided, since the lowest states are too close to rank with confidence.", "The gap depends on the order: in r²SCAN+rVV10 and on the same k-points, another state, with opposed spins and no net moment, has a gap that is 0.07 eV wider.", "The band gap is indirect, from the zone-boundary point k = (0.5, 0.5, 0) to Γ. Both edges of the gap belong to the majority spin. The least direct gap within one spin lies at Γ. r²SCAN puts europium's filled 4f states too high, so the real gap may be much wider than r²SCAN's. Here k is in the reciprocal axes of the conventional cell."]}, "run_times": {"relaxation_and_ground_state": ["The learned potential PET-OMat, first guess at the structure, which DFT may not use (22 atoms): 11 s on 4 vCPUs (AMD EPYC).", "r²SCAN+rVV10 single point, 26 runs (spin-polarised): from 6 s (22 atoms, 24 k-points, light settings) to 38 s (44 atoms, 8 k-points, light settings) on 16 vCPUs, summing to 8.8 min.", "r²SCAN+rVV10 relaxation, 8 runs (spin-polarised): from 7 s (22 atoms, 18 k-points, 2 steps) to 2.2 min (44 atoms, 12 k-points, 7 steps) on 16 vCPUs, summing to 5.2 min.", "r²SCAN+rVV10 single point with band energies, 2 runs (22 atoms, 60 k-points, spin-polarised): 66 s (bands at 27 k-points) and 98 s (bands at 67 k-points) on 16 vCPUs (Intel Xeon).", "Together these used 4.5 vCPU-hours."]}}